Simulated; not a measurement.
{"formula": "MnPt", "space_group": "P4/mmm", "property": "shifts of the vibrations at Γ with pressure", "method": {"name": "harmonic modes at Γ, from force constants by displacements in r²SCAN, in cells with 2% less and more volume, with the shape and atoms relaxed, in the same magnetic order", "program": "The DFT code, with our own scripts for the modes and their slopes", "known_error": "In our only test on a metal, Sb, the slope was nearly twice the measured one, while in 14 insulators without moments, half of 62 measured slopes, all under 10 cm⁻¹ per GPa, were met within 0.4."}, "notes": ["A Grüneisen parameter is −d ln ν/d ln V, and a slope is that times the frequency over the bulk modulus, both at zero pressure and 0 K.", "In our tests, two codes' Grüneisen parameters differed by up to 0.15 for lines above 170 cm⁻¹, and mostly by up to 0.4 for those from 90 to 150, and none under 90 was compared.", "The k-points can move a metal's low modes far: in our tests a denser mesh raised one by half in one metal, and made a large imaginary one real in another.", "The values leave out spin–orbit coupling.", "The remaining notes are on the crystal's structure and ground state.", "r²SCAN can give a metal moments that are too large, or that the real one lacks, and can choose the wrong order.", "r²SCAN's large moments on Mn made several metals' volumes over 5% too large in our tests."], "caution": "Some of these results are doubtful; see the notes after them.", "structure": {"cell": {"a": 2.834, "c": 3.659}, "sites": [["Mn", "1a", 0, 0, 0], ["Pt", "1d", 0.5, 0.5, 0.5]], "relaxed_in": "r²SCAN", "starting_structure": "a measured one from the Crystallography Open Database"}, "values": {"highest_mode_slope_cm-1_per_GPa": 3.0, "highest_mode_gruneisen_parameter": 2.45, "least_gruneisen_parameter_of_modes_from_50_cm-1": 2.11, "modes": [{"frequency_cm-1": 173, "symmetry": "Eu", "allowed_in": "infrared", "gruneisen_parameter": 2.11, "slope_cm-1_per_GPa": 2.0, "kinetic_energy_and_motion": "Mn 78%, Pt 22%"}, {"frequency_cm-1": 218, "symmetry": "A2u", "allowed_in": "infrared", "gruneisen_parameter": 2.45, "slope_cm-1_per_GPa": 3.0, "kinetic_energy_and_motion": "Mn 78%, Pt 22%"}], "bulk_modulus_GPa": 180, "percent_change_of_axes_for_1_percent_of_volume": {"a": 0.37, "c": 0.25}}, "ground_state": {"method": "r²SCAN", "program": "dft", "energy_above_hull_meV_per_atom": 0, "magnetic_order": "antiferromagnetic"}, "notes_on_the_results": {"notes": ["If it's really a metal, free electrons largely hide the infrared lines.", "A separate calculation of its harmonic spectrum, by frozen waves, found no imaginary mode at its own wavevectors."]}, "run_times": {"this_property": ["r²SCAN relaxation in a fixed cell, 7 runs (4 atoms, 3,528 k-points, spin-polarised, 1 step): 9 to 29 s each on 16 vCPUs, summing to 1.9 min.", "r²SCAN finite-difference Γ-point phonons with their ground state, 3 runs (4 atoms, 3,328 k-points, spin-polarised): 90 s to 6.6 min each on 16 vCPUs, summing to 10 min.", "Together these used 3.2 vCPU-hours."]}}